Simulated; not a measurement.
{"material": "amorphous SiO₂/largely crystalline HfO₂ with an oxide layer of 75% Te and 25% Dy", "family": "dipole layers between amorphous silica and largely crystalline hafnia", "design": {"dopant": "Te", "codopant": "Dy", "share": 25}, "added_cations_1e14_per_cm2": {"Dy": 1.81, "Te": 5.44}, "method": "Learned potentials made this structure. NEP89 quenched the two films, and PET-MAD relaxed them, and then, with every mass set to 25 u, melted the middle of the stack at 5000 K, held it at 3200 K for 4.5 ps, cooled it to 1400 K in 9 ps and then to 100 K, and relaxed it. r²SCAN in our DFT code at 500 eV (PAW, Γ point, dipole correction) then relaxed it for up to 12 steps, towards 0.12 eV/Å. Atoms tagged 0 stayed where the potentials put them, and those tagged 2 moved as one body. The undoped stacks' and crystalline oxides' values were calculated beforehand in our DFT code, with the same PAW files. A threshold shift is the vacuum step of a blank, which is the same stack with a layer of HfO₂, less this stack's. The learned potential is poor for open 4f shells, so it melted Y in place of Dy, and only the DFT relaxation tells the two apart. There Dy is trivalent, with its 4f electrons held in the core, so their levels are left out of the gap.", "check_against_measurements": "This method missed its check: for six elements, differences between mean shifts were 0.32 V off, where 0.25 was allowed and predicting no change gives 0.44. That supports a large change's direction, and not its size. The other quantities are unchecked. Measured with Dy alone, in other stacks: about −0.25 V from a 1 nm cap, of which an unknown share reached the interface (Van Elshocht et al., Journal of Vacuum Science and Technology B 27, 209, 2009). No measured shift was compared for Te.", "limits": "There is no silicon channel, gate metal or fixed charge, and the layer was put at the interface by hand. The potentials have no explicit long-range electrostatics. PET-MAD's energies favour large dipoles more than r²SCAN's do, so it probably exaggerates differences between layers. The slab's free faces can set its gap. The melt's height is fixed by an assumed volume for each oxide, which the added thickness mostly repeats.", "note": "This is one small glass. Its step scatters from glass to glass by 0.6 to 1.2 V, depending on the layer, so only the mean of many is a prediction. A state's shares are as our DFT code divides it among the atoms, and another division would give other shares.", "caution": "Some of these results are doubtful; see the notes after them.", "zero_of_the_shifts": "The blank only adds HfO₂ to HfO₂, which should shift nothing, yet its vacuum step lies 0.26 ± 0.05 V from that of the stack with no layer, for an unknown cause. So the zero of these shifts is unsure by about that much, and those from the blank were mostly more negative than the measured ones.", "threshold_shift_of_all_cells_V": {"mean": -0.775, "standard_error": 0.076, "cells": 127, "mean_from_the_stack_with_no_layer": -0.503}, "r2SCAN": {"vacuum_step_hafnia_less_silica_eV": -1.914, "slab_gap_eV": 3.397, "highest_filled_state_shares": {"O": 0.91, "Si": 0.03, "Hf": 0.01, "Te": 0.05, "Dy": 0.0}, "lowest_empty_state_shares": {"O": 0.43, "Si": 0.0, "Hf": 0.04, "Te": 0.53, "Dy": 0.0}, "threshold_shift_V": 0.948, "largest_force_left_eV_per_angstrom": 0.109, "dopants": {"Dy": {"effective_coordination_number": 5.82, "oxygen_bond_angstrom": 2.26, "share_of_its_oxygens_on_Si": 0.23, "share_of_its_oxygens_on_Hf": 0.62}, "Te": {"effective_coordination_number": 3.25, "oxygen_bond_angstrom": 1.918, "share_of_its_oxygens_on_Si": 0.18, "share_of_its_oxygens_on_Hf": 0.53}}, "Si_O_Si_bridges": 44, "oxygens_on_one_Si": 8, "O_O_bonds": 0}, "HSE06_on_that_structure": {"vacuum_step_hafnia_less_silica_eV": -2.067, "slab_gap_eV": 4.334}, "structure_from_the_learned_potentials": {"cell_angstrom": [10.5, 10.5, 30.0], "elements": "O Si Si Si O O O Si O O O O O O O Si O O Si Si O O Si O O Si O O Si O Si O Si O Si O O O Si O O O O O Si Si O O O Si O O O O Si O O Si O O O O O Si O Si O Si Si Si O O O O Hf O O O Hf Hf O Hf O Hf Hf O O Hf O O O O Hf O O O O Hf Hf O O O Hf O O Hf O O O O Hf O Hf Hf O O Hf Hf Hf O O O O O O O O O Hf O O Hf Hf Hf Hf O O O O Hf O O O O Te O O Dy O Te O O Te O O O O Dy O O Te O O Te O O Te", "tags": "00010101100101010011101101110001011110000001000010010101011110101100010112121211111222221212111212222222112122211212121121221211112122121122211111111111111111111111111", "positions_angstrom": [[7.743, 0.365, 5.661], [9.655, 6.299, 8.28], [7.18, 1.645, 6.536], [8.288, 6.57, 11.062], [1.966, 5.513, 5.863], [2.391, 3.292, 9.771], [10.245, 7.582, 7.495], [2.731, 9.602, 10.376], [2.337, 0.661, 10.79], [6.762, 8.245, 5.467], [7.498, 1.3, 8.114], [0.053, 9.07, 12.468], [8.402, 5.485, 7.63], [6.271, 9.407, 12.466], [0.429, 5.288, 8.202], [9.955, 10.279, 13.345], [3.124, 0.401, 6.888], [3.268, 7.054, 7.626], [1.263, 7.99, 12.658], [5.328, 5.979, 10.971], [3.973, 9.097, 13.43], [9.973, 4.476, 5.91], [8.159, 4.554, 13.51], [5.071, 7.115, 12.116], [5.882, 6.712, 7.454], [1.709, 5.187, 13.4], [6.659, 4.008, 13.456], [7.369, 10.192, 10.201], [1.796, 0.036, 7.758], [5.55, 1.588, 6.337], [4.544, 6.226, 8.212], [2.131, 8.469, 11.367], [3.195, 3.532, 8.304], [9.352, 6.532, 9.846], [0.088, 2.669, 12.59], [0.25, 1.206, 13.35], [1.328, 3.683, 12.851], [1.057, 1.199, 8.652], [6.973, 10.341, 8.663], [4.412, 6.795, 5.328], [4.245, 4.676, 7.83], [9.366, 8.758, 5.476], [4.045, 2.17, 8.413], [3.306, 5.171, 13.574], [7.913, 9.271, 6.056], [8.308, 4.665, 6.232], [7.144, 5.593, 5.429], [2.264, 9.379, 8.803], [8.519, 0.032, 12.644], [2.872, 6.86, 6.048], [5.365, 10.351, 8.305], [4.487, 6.584, 9.741], [7.734, 9.245, 7.705], [4.314, 9.388, 10.736], [6.051, 6.814, 5.842], [0.237, 2.304, 10.996], [7.751, 3.126, 6.206], [7.638, 9.577, 11.668], [8.265, 8.111, 11.522], [1.625, 8.154, 14.238], [1.131, 6.38, 12.425], [1.903, 3.441, 7.292], [9.234, 3.351, 13.184], [0.908, 4.65, 6.769], [4.298, 5.621, 19.292], [4.859, 8.72, 12.127], [0.64, 10.018, 6.787], [0.274, 8.526, 6.295], [4.538, 0.976, 7.455], [1.52, 1.916, 10.051], [1.712, 7.989, 5.658], [4.657, 1.259, 12.989], [4.458, 2.961, 19.935], [2.155, 5.806, 22.851], [8.035, 2.55, 20.477], [10.128, 2.31, 22.645], [1.82, 2.033, 19.106], [2.156, 9.306, 22.854], [2.987, 2.079, 20.748], [2.716, 5.906, 20.528], [4.687, 3.134, 17.25], [8.176, 5.798, 20.73], [1.637, 9.168, 19.127], [3.621, 9.305, 24.252], [6.286, 0.562, 23.15], [7.401, 2.313, 22.852], [4.873, 5.811, 22.667], [6.286, 7.56, 23.15], [8.061, 7.179, 16.826], [4.916, 0.559, 24.624], [10.088, 4.594, 17.124], [7.732, 4.062, 24.668], [7.886, 9.248, 20.559], [1.874, 4.067, 20.95], [6.9, 5.921, 19.119], [7.398, 9.311, 22.855], [0.499, 7.684, 16.973], [3.621, 2.304, 24.252], [8.878, 2.31, 24.232], [10.17, 7.56, 24.599], [7.73, 0.563, 24.667], [10.127, 5.809, 22.644], [3.62, 5.805, 24.249], [4.873, 9.31, 22.668], [9.36, 6.029, 18.985], [0.461, 0.44, 19.07], [2.473, 7.554, 24.668], [3.883, 7.714, 20.508], [2.473, 4.055, 24.667], [4.917, 7.556, 24.625], [1.042, 0.555, 23.132], [3.303, 2.523, 14.974], [1.327, 5.668, 16.659], [1.041, 4.055, 23.13], [1.357, 0.475, 21.077], [2.473, 0.555, 24.672], [5.614, 4.106, 18.888], [8.878, 5.809, 24.232], [8.222, 5.238, 17.402], [5.694, 6.917, 14.993], [10.172, 4.057, 24.6], [0.423, 0.208, 17.118], [10.169, 0.56, 24.6], [4.917, 4.059, 24.626], [7.548, 3.41, 18.599], [4.874, 2.312, 22.669], [6.766, 9.024, 18.92], [6.879, 6.069, 10.489], [0.088, 7.663, 19.39], [1.347, 7.47, 21.036], [2.156, 2.304, 22.854], [5.46, 7.397, 19.282], [1.041, 7.556, 23.13], [8.877, 9.309, 24.232], [2.761, 9.351, 20.769], [7.4, 5.81, 22.853], [9.121, 7.584, 20.883], [6.576, 7.602, 21.046], [7.731, 7.56, 24.666], [6.286, 4.061, 23.15], [10.126, 9.31, 22.645], [9.626, 1.893, 19.423], [6.092, 5.166, 17.004], [7.32, 0.65, 20.954], [7.545, 7.467, 15.061], [1.491, 5.986, 18.938], [0.951, 5.384, 14.812], [4.633, 3.466, 12.995], [4.722, 8.382, 17.591], [3.053, 2.285, 16.848], [9.527, 9.484, 19.367], [3.375, 6.079, 16.449], [5.754, 9.887, 17.137], [6.841, 9.253, 15.733], [9.927, 9.703, 14.907], [3.922, 0.336, 20.419], [9.286, 4.116, 20.776], [0.361, 3.815, 19.144], [6.67, 4.096, 20.99], [4.378, 0.1, 15.796], [4.809, 5.276, 15.572], [8.575, 5.708, 12.409], [4.887, 4.485, 11.205], [3.487, 0.353, 14.077], [1.995, 3.81, 17.212], [8.236, 5.346, 15.006], [1.048, 9.254, 15.931]]}, "structure_after_r2SCAN": {"cell_angstrom": [10.5, 10.5, 30.0], "elements": "O Si Si Si O O O Si O O O O O O O Si O O Si Si O O Si O O Si O O Si O Si O Si O Si O O O Si O O O O O Si Si O O O Si O O O O Si O O Si O O O O O Si O Si O Si Si Si O O O O Hf O O O Hf Hf O Hf O Hf Hf O O Hf O O O O Hf O O O O Hf Hf O O O Hf O O Hf O O O O Hf O Hf Hf O O Hf Hf Hf O O O O O O O O O Hf O O Hf Hf Hf Hf O O O O Hf O O O O Te O O Dy O Te O O Te O O O O Dy O O Te O O Te O O Te", "tags": "00010101100101010011101101110001011110000001000010010101011110101100010112121211111222221212111212222222112122211212121121221211112122121122211111111111111111111111111", "positions_angstrom": [[7.743, 0.365, 5.661], [9.655, 6.299, 8.28], [7.18, 1.645, 6.536], [8.35, 6.765, 11.033], [1.966, 5.513, 5.863], [2.405, 3.307, 9.772], [10.245, 7.582, 7.495], [2.792, 9.645, 10.352], [2.36, 0.692, 10.776], [6.762, 8.245, 5.467], [7.498, 1.3, 8.114], [0.246, 9.328, 12.406], [8.402, 5.485, 7.63], [6.385, 9.436, 12.471], [0.429, 5.288, 8.202], [10.056, 10.47, 13.296], [3.124, 0.401, 6.888], [3.268, 7.054, 7.626], [1.316, 8.106, 12.617], [5.426, 6.17, 10.929], [4.036, 9.296, 13.396], [9.973, 4.476, 5.91], [8.235, 4.73, 13.53], [5.062, 7.235, 12.113], [5.882, 6.712, 7.454], [1.786, 5.302, 13.226], [6.742, 4.165, 13.647], [7.39, 10.233, 10.197], [1.796, 0.036, 7.758], [5.55, 1.588, 6.337], [4.544, 6.226, 8.212], [2.259, 8.495, 11.358], [3.195, 3.532, 8.304], [9.416, 6.566, 9.845], [0.114, 2.816, 12.52], [0.304, 1.407, 13.36], [1.362, 3.816, 12.69], [1.057, 1.199, 8.652], [6.973, 10.341, 8.663], [4.412, 6.795, 5.328], [4.245, 4.676, 7.83], [9.366, 8.758, 5.476], [4.045, 2.17, 8.413], [3.381, 5.306, 13.263], [7.913, 9.271, 6.056], [8.308, 4.665, 6.232], [7.144, 5.593, 5.429], [2.264, 9.379, 8.803], [8.599, 0.175, 12.623], [2.872, 6.86, 6.048], [5.365, 10.351, 8.305], [4.434, 6.597, 9.739], [7.734, 9.245, 7.705], [4.39, 9.499, 10.714], [6.051, 6.814, 5.842], [0.227, 2.333, 10.955], [7.751, 3.126, 6.206], [7.742, 9.68, 11.664], [8.524, 8.286, 11.549], [1.648, 8.211, 14.212], [1.067, 6.512, 12.362], [1.903, 3.441, 7.292], [9.285, 3.529, 13.118], [0.908, 4.65, 6.769], [4.507, 6.0, 19.098], [4.925, 8.844, 12.112], [0.64, 10.018, 6.787], [0.274, 8.526, 6.295], [4.538, 0.976, 7.455], [1.525, 1.932, 10.037], [1.712, 7.989, 5.658], [4.768, 1.422, 12.828], [4.564, 3.387, 19.714], [2.353, 6.164, 22.65], [8.214, 2.9, 20.276], [10.326, 2.669, 22.443], [1.954, 2.407, 18.931], [2.354, 9.665, 22.653], [3.143, 2.448, 20.543], [2.928, 6.272, 20.323], [4.997, 3.392, 17.049], [8.357, 6.153, 20.525], [1.827, 9.532, 18.916], [3.82, 9.664, 24.05], [6.484, 0.921, 22.948], [7.599, 2.672, 22.651], [5.071, 6.17, 22.466], [6.484, 7.919, 22.949], [8.292, 7.516, 16.711], [5.114, 0.918, 24.423], [10.333, 4.894, 16.991], [7.93, 4.421, 24.467], [8.099, 9.601, 20.378], [2.042, 4.443, 20.779], [7.101, 6.281, 18.911], [7.596, 9.67, 22.654], [0.662, 7.992, 16.865], [3.819, 2.663, 24.05], [9.076, 2.669, 24.031], [10.368, 7.919, 24.398], [7.928, 0.922, 24.466], [10.325, 6.168, 22.443], [3.818, 6.164, 24.048], [5.071, 9.669, 22.467], [9.585, 6.321, 18.831], [0.631, 0.804, 18.856], [2.671, 7.913, 24.467], [4.084, 8.089, 20.31], [2.672, 4.414, 24.466], [5.115, 7.915, 24.424], [1.24, 0.914, 22.931], [3.483, 2.801, 14.839], [1.566, 5.984, 16.474], [1.239, 4.414, 22.928], [1.529, 0.821, 20.88], [2.671, 0.914, 24.471], [5.798, 4.469, 18.675], [9.076, 6.168, 24.031], [8.45, 5.531, 17.183], [5.952, 7.342, 14.849], [10.37, 4.416, 24.399], [0.623, 0.52, 16.912], [10.367, 0.919, 24.399], [5.115, 4.418, 24.425], [7.744, 3.786, 18.388], [5.072, 2.671, 22.468], [6.984, 9.391, 18.741], [6.904, 6.567, 10.375], [0.284, 8.001, 19.188], [1.552, 7.836, 20.839], [2.354, 2.663, 22.653], [5.668, 7.753, 19.092], [1.239, 7.915, 22.929], [9.075, 9.668, 24.031], [2.938, 9.715, 20.556], [7.598, 6.169, 22.652], [9.32, 7.929, 20.684], [6.779, 7.947, 20.848], [7.929, 7.918, 24.465], [6.484, 4.42, 22.949], [10.324, 9.669, 22.443], [9.789, 2.249, 19.219], [6.227, 5.571, 16.816], [7.508, 1.002, 20.776], [7.792, 7.888, 14.968], [1.708, 6.347, 18.758], [1.159, 5.456, 14.704], [4.79, 3.631, 12.92], [4.952, 8.768, 17.421], [3.317, 2.644, 16.71], [9.728, 9.839, 19.193], [3.563, 6.542, 16.181], [5.984, 10.269, 16.993], [7.146, 9.634, 15.637], [10.054, 9.852, 14.84], [4.087, 0.716, 20.203], [9.449, 4.449, 20.627], [0.524, 4.196, 19.01], [6.836, 4.445, 20.778], [4.642, 0.401, 15.626], [5.017, 5.726, 15.358], [8.48, 5.845, 12.355], [5.3, 4.62, 11.168], [3.634, 0.58, 13.984], [2.369, 4.223, 17.109], [8.449, 5.573, 14.967], [1.227, 9.508, 15.801]]}, "notes_on_the_results": {"known_limit": "Where our DFT code holds a lanthanide's 4f shell in the core, it uses pslibrary's PAW files with an added f projector. That projector was set by agreement with VASP, so a repeat in VASP isn't wholly independent. "}, "run_times": ["melt and quench of 2 cells with the learned potential PET-MAD, 64 runs (167 atoms): 2,079 to 9,464 s each on 4 vCPUs (AMD EPYC, Intel Xeon).", "r²SCAN relaxation in our DFT code, 127 runs (167 atoms): 166 to 764 s each on 16 vCPUs (AMD EPYC, Intel Xeon).", "HSE06 single point in our DFT code, 4 runs (167 atoms): 463 to 773 s each on 16 vCPUs (AMD EPYC)."]}